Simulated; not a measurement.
{"formula": "ErW(CN)8·4H2O", "space_group": "P4/nmm", "property": "Bader charges", "method": {"name": "r²SCAN+rVV10, with Bader's analysis of the density", "program": "our DFT code", "known_error": "In our tests on ten compounds of lanthanides with 4f in the core, our DFT code's charge on the lanthanide was 0.03 to 0.08 e higher than VASP's, and no other element's differed by more."}, "notes": ["A Bader charge is not an oxidation state: in a salt it's usually smaller, and in an alloy it also counts how the atoms share the space.", "Our own script averages the atoms' charges, and gives any maximum of the density on a bond between two like atoms of a non-metal or metalloid to those atoms.", "The values leave out spin–orbit coupling.", "The remaining notes are on the crystal's structure and ground state.", "Er is calculated as trivalent, with its 4f electrons held in the core, so their moment and levels are left out. Its PAW file is pslibrary's, regenerated with an added f projector that was set by agreement with VASP.", "Without a U, the gap in r²SCAN+rVV10 of a compound with moments on an open d shell can be several times too narrow.", "r²SCAN+rVV10 can choose the wrong magnetic order, or give one to a crystal that really has none."], "caution": "The crystal's structure or ground state is in some doubt; see the notes after the results.", "values": {"mean_charges_e": {"Er": 2.33, "W": 2.28, "C": 0.82, "O": -1.26, "N": -1.4, "H": 0.64}, "mean_basin_volumes_Å3": {"Er": 12.5, "W": 10.2, "C": 10.2, "O": 18.1, "N": 21.1, "H": 1.9}}, "structure": {"origin_choice": 2, "cell": {"a": 10.393, "c": 7.669}, "sites": [["Er", "2c", 0.25, 0.25, 0.2923], ["W", "2a", 0.75, 0.25, 0], ["C", "8i", 0.25, 0.5529, 0.0807], ["C", "8i", 0.25, 0.6293, 0.772], ["O", "8j", 0.1146, 0.1146, 0.4503], ["N", "8i", 0.25, 0.0522, 0.1301], ["N", "8i", 0.25, 0.5658, 0.6481], ["H", "16k", 0.0433, 0.1501, 0.5181]], "relaxed_in": "r²SCAN+rVV10", "starting_structure": "a measured one from the Crystallography Open Database"}, "ground_state": {"method": "r²SCAN+rVV10", "program": "our DFT code", "energy_above_hull_meV_per_atom": 390, "magnetic_order_without_4f_moments": "antiferromagnetic"}, "notes_on_the_results": {"notes": ["The basins leave out 13% of the cell, where the density is under 0.001 electrons per bohr³.", "The remaining notes are on the crystal's structure and ground state.", "The ground state leaves out spin–orbit coupling, which is strong on W, and can change or remove the moments, and with them the order and any gap."]}, "run_times": {"this_property": ["Our DFT code, r²SCAN+rVV10 single point with Bader charges (120 atoms, 36 k-points, spin-polarised): 3.6 min on 16 vCPUs (AMD EPYC)."]}}